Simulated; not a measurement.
{"fragment": "O", "formula": "O", "covered_by": "dmbd*, 2 in the cell, or 1.2 a nm²", "abbreviations": {"dmbd": "2,3-dimethylbutadiene, C6H10"}, "face": "Ru(10-15)", "about": "Part of a network of reactions for the thermal atomic layer deposition of Ru on itself. The slab was cut from the crystal at rev-vdW-DF2's lattice (a = 2.711, c = 4.276 Å), and is 7.2 Å thick, with its lowest 50% of atoms held. It has narrow (0001) terraces, between steps of both close-packed sorts. In rev-vdW-DF2's tests of this slab with Cl, CO and an adatom, a finer k-mesh than the energies' moved an energy of adsorption by up to 0.01 eV (0.6%), a wider cell (where the site was the same) by 0.01 eV (0.6%), and more held layers by 0.13 eV (7.0%), where the percentages are of those energies' mean size.", "method": "Plane-wave PAW DFT in our DFT code. rev-vdW-DF2 made the structures and vibrations, from starts that learned potentials proposed, and r²SCAN+rVV10, optB88-vdW and RPBE are single points on those structures. optB88-vdW is close kin to rev-vdW-DF2, so their agreement shows little. RPBE has no dispersion, so it binds large fragments too weakly, to the slab and to each other. A star marks what is adsorbed. Energies are electronic, with no zero-point energy unless they say so. PET-MAD ran with D3 dispersion. The slab is Ru100, with its lowest 50 atoms held, in a cell of 1.69 nm² by 25 Å, with a dipole correction. Its k-mesh is 2×2 shifted for structures and 2×2 shifted for energies, which are extrapolated from a Gaussian smearing of 0.2 eV. Each energy had a search for lower electronic states. rev-vdW-DF2's also tested for a magnet, and the other methods have spin only where it found one. In a bond or a structure the slab's atoms are marked (s) and the layer's (l), and z is from the slab's highest atom under the layer alone. Atoms count as bonded within 1.22 times the sum of their covalent radii plus 0.1 Å, and hollows of different stacking aren't told apart. Wavenumbers are with the slab held still, so by the reduced mass the stretch of a bond to one of its atoms is too low, by up to about half where that atom is much the lighter. The layer is held still too, so the stretch of a heavy atom's bond to one of its light atoms can be several times too low. The layer's copies are spectators, and whatever the equation names is added to them. Every structure has that same count, which stay whole on the slab but are arranged anew, and its energy is taken against the layer alone, as its own search arranged it, which needn't be the lowest way. What is added can squeeze the spectators into the rest of a small cell, which can cost more than on a wide face at this coverage. Only a metal atom that is added, bare or in a complex, may bond to spectators, and not if one of its ligands is their like. Any other bond to one counts as another species, and so as another step. Whether such a layer would form, or last at a process's temperature, isn't tested here.", "the_layer_alone_in_rev-vdW-DF2": {"copies_by_their_bonds": {"C to 1 Ru (×3); C to 2 Ru": 1, "C to 1 Ru (×2); C to 2 Ru (×2)": 1}}, "known_errors": ["Against 9 binding energies of H, O and small molecules on Ru, Rh and Ir, derived from measurements, the mean absolute error was 0.33 eV (29% of the mean size) in rev-vdW-DF2, 0.49 (43%) in r²SCAN+rVV10, 0.33 (29%) in optB88-vdW and 0.29 (25%) in RPBE. In rev-vdW-DF2, all of them were too strong. RPBE's error is mostly that of NH₃ and two alkanes, which it binds too weakly or not at all. In rev-vdW-DF2, 7 differences between them of over 0.2 eV (0.61 on average) were 25% off, and 100% had the right sign. So rev-vdW-DF2 missed our pass mark (0.2 eV and 25%, with differences under 50% off and 85% right in sign). Trends between faces are barely tested. No measured case had a halogen, a precursor or a large ligand, or was on Mo or a compound.", "That check is of clean faces. Among spectators only two values were checked, water's binding among O on Ru and CO's barrier to burning among O on Rh (with 0.44 of a layer, against the measured 0.5), and the mean absolute error was 0.18 eV (20% of the mean size) in rev-vdW-DF2, 0.33 (37%) in r²SCAN+rVV10, 0.18 (21%) in optB88-vdW and 0.27 (30%) in RPBE. These are too few for a pass.", "A lower arrangement may exist. A fragment that is no step's reactant has seldom had such a start.", "Of 161 random states and tops on covered faces, a search twice as long from another seed found one lower by over 0.1 eV for 29 (18%), by 1.12 eV at most, and only a higher one for 25. It found one for 1 of the 2 that had none.", "In 14 random cases with no spin in the narrower cells, VASP's r²SCAN+rVV10 gave the saddles' heights over their two ends within 0.008 eV of this program's on average (1.0% of their mean size), and 0.04 eV at worst."], "search": "The learned potential PET-MAD relaxed 66 starts, and then 32 changes to the lowest. Some were set aside, as a spectator broke up (5 starts); it bonded to a spectator (1 start). Another learned potential relaxed the lowest again. DFT relaxed 4 of the proposed structures.", "reaction": "H2O(g) → O* + H2(g)", "its_energy_eV": {"covered": {"rev-vdW-DF2": -0.87, "r²SCAN+rVV10": -0.92, "optB88-vdW": -0.92, "RPBE": -0.54, "range": "0.38 eV, 47% of their mean size (0.05 eV without RPBE)", "signs": "agree"}, "clean": {"rev-vdW-DF2": -0.78, "r²SCAN+rVV10": -0.83, "optB88-vdW": -0.83, "RPBE": -0.46}}, "rise_from_the_clean_face_eV": {"rev-vdW-DF2": -0.09, "r²SCAN+rVV10": -0.09, "optB88-vdW": -0.09, "RPBE": -0.08, "range": "0.01 eV, of values near zero (0.00 eV without RPBE)", "signs": "agree"}, "in_rev-vdW-DF2": {"bonded": "O to 2 Ru", "bonded_on_the_clean_face": "O to 2 Ru", "bonds_to_the_slab_Å": {"O1–Ru(s)": [1.89, 1.9]}, "bader_charge_e": -0.84, "work_function_eV": {"the_layer_alone": 4.11, "with_it": 4.22}, "wavenumbers_cm-1": "175 411 549", "to_the_nearest_spectators_Å": ["O1–H(l) 3.71", "O1–H(l) 4.06"], "structure_Å": "O1 0.00 0.00 1.23; Ru(s) -0.50 1.35 0.00; Ru(s) 0.86 -1.16 0.01; H(l) -1.75 2.96 2.60; H(l) -2.12 -3.33 2.20"}, "notes": ["Some of the clean face's values are from a cell of another width."], "run_times": ["a search for a fragment's layers with the learned potential PET-MAD (180 atoms): 2,942 s on 16 vCPUs (AMD EPYC).", "anneals by molecular dynamics, and relaxations with a learned potential, and not DFT (132 atoms): 115 s on one shared H100.", "relaxations with a learned potential, and not DFT, 2 runs (132 to 133 atoms): 2 s each on one shared H100.", "rev-vdW-DF2 relaxation of a slab in our DFT code, 8 runs (132 to 133 atoms): 190 to 2,268 s each on 16 vCPUs (AMD EPYC, Intel Xeon).", "rev-vdW-DF2 single point on a slab in our DFT code, with a search for lower electronic states, 3 runs (132 to 133 atoms): 56 to 619 s each on 16 vCPUs (AMD EPYC).", "a search for a fragment's poses with the learned potential PET-MAD (101 atoms): 71 s on 16 vCPUs (AMD EPYC).", "a search for a fragment's poses among spectators with the learned potential PET-MAD (133 atoms): 432 s on 16 vCPUs (AMD EPYC).", "r²SCAN+rVV10 single point on a slab in our DFT code, with a search for lower electronic states, 2 runs (132 to 133 atoms): 339 to 345 s each on 16 vCPUs (AMD EPYC, Intel Xeon).", "optB88-vdW single point on a slab in our DFT code, with a search for lower electronic states, 2 runs (132 to 133 atoms): 91 to 97 s each on 16 vCPUs (AMD EPYC).", "RPBE single point on a slab in our DFT code, with a search for lower electronic states, 2 runs (132 to 133 atoms): 42 to 58 s each on 16 vCPUs (AMD EPYC).", "rev-vdW-DF2 force constants of an adsorbate by finite differences in our DFT code (133 atoms): 371 s on 16 vCPUs (Intel Xeon)."]}